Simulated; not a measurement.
{"formula": "CsSb", "space_group": "P2_1/c", "property": "Mössbauer parameters", "of": {"nucleus": "121Sb"}, "method": {"name": "r²SCAN+rVV10", "program": "dft", "known_error": "In our tests its isomer shifts missed 16 measured ones by 0.5 mm/s on average, and its quadrupole couplings missed 83 measured ones of various elements, three of them Sb's, by 10% in the median."}, "notes": ["The parameters are for atoms at rest. Velocities are for the γ ray of 37.13 keV. The coupling is eQVzz, for the ground level's tabulated quadrupole moment Q of −543 mb (Stone, IAEA, INDC(NDS)-0833, 2021). A site's number counts its element's sites in the structure's order.", "The isomer shift is against InSb, from the density at the nucleus by a straight line that is fitted to the measured shifts of 16 sites. In our tests that line put InSb itself at +0.47 mm/s, and not at zero. How well it ranks similar crystals hasn't been tested.", "Spin–orbit coupling is left out, which can move the gradients at and beside Sb. In our tests it moved some heavy elements' by next to nothing, and Bi's in Bi₂Se₃ by over half.", "The remaining notes are on the crystal's structure and ground state.", "Without spin–orbit coupling, a narrow gap in r²SCAN+rVV10 of a compound of Sb, Te, Hg or Tl can be too wide as well as too narrow."], "structure": {"cell": {"a": 15.147, "b": 7.346, "c": 14.289, "beta": 114.04}, "sites": [["Cs", "4e", 0.1082, 0.1946, 0.4765], ["Cs", "4e", 0.1607, 0.5848, 0.6816], ["Cs", "4e", 0.3462, 0.6307, 0.0397], ["Cs", "4e", 0.3756, 0.137, 0.8675], ["Sb", "4e", 0.0697, 0.6975, 0.3688], ["Sb", "4e", 0.0939, 0.0725, 0.7344], ["Sb", "4e", 0.4038, 0.1114, 0.1501], ["Sb", "4e", 0.4346, 0.6548, 0.8085]], "relaxed_in": "r²SCAN+rVV10", "starting_structure": "a measured one from the Crystallography Open Database"}, "values": {"sites": {"Sb1": {"isomer_shift_mm_per_s": -0.44, "quadrupole_coupling_mm_per_s": 18.66, "Vzz_1e21_V_per_m2": -42.6, "asymmetry": 0.45, "Vzz_axis": "at 85° to its shortest bond (to Sb)"}, "Sb2": {"isomer_shift_mm_per_s": -0.55, "quadrupole_coupling_mm_per_s": 19.5, "Vzz_1e21_V_per_m2": -44.5, "asymmetry": 0.46, "Vzz_axis": "at 86° to its shortest bond (to Sb)"}, "Sb3": {"isomer_shift_mm_per_s": -0.47, "quadrupole_coupling_mm_per_s": 19.17, "Vzz_1e21_V_per_m2": -43.7, "asymmetry": 0.43, "Vzz_axis": "at 85° to its shortest bond (to Sb)"}, "Sb4": {"isomer_shift_mm_per_s": -0.46, "quadrupole_coupling_mm_per_s": 19.14, "Vzz_1e21_V_per_m2": -43.7, "asymmetry": 0.48, "Vzz_axis": "at 86° to its shortest bond (to Sb)"}}, "mean_isomer_shift_mm_per_s": -0.48}, "ground_state": {"method": "r²SCAN+rVV10", "program": "dft", "energy_above_hull_meV_per_atom": 0, "magnetic_order": "none"}, "notes_on_the_results": {"notes": ["By Löwdin's projections, Sb2's valence shell holds 1.64 s and 3.50 p electrons, of which the p orbital along the axis of Vzz holds 1.49 electrons, and the two across it 1.00 each on average; Sb3's valence shell holds 1.64 s and 3.51 p electrons, of which the p orbital along the axis of Vzz holds 1.48 electrons, and the two across it 1.01 each on average; Sb4's valence shell holds 1.64 s and 3.51 p electrons, of which the p orbital along the axis of Vzz holds 1.49 electrons, and the two across it 1.01 each on average. These counts move charge from anions to cations, so they compare only between sites with like neighbours, and to about 0.03 electron. In our tests such counts followed large changes of a gradient, but not always those of about 10%. In a few test crystals an s electron was worth about −19 mm/s of shift, and a p electron +1."]}, "run_times": {"this_property": ["r²SCAN+rVV10 single point with electric field gradients (32 atoms, 32 k-points): 50 s on 16 vCPUs (Intel Xeon).", "r²SCAN+rVV10 single point (32 atoms, 32 k-points): 59 s on 16 vCPUs (Intel Xeon).", "Together these used 29 vCPU-minutes."]}}